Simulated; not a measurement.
{"formula": "CaAl2B28", "space_group": "P1", "property": "refractive index and optical absorption", "method": {"name": "r²SCAN by independent particles, moved to HSE06's gap, without excitons, local fields, phonons or spin–orbit coupling", "program": "dft", "known_error": "In our tests on 54 crystals with direct gaps over 1.2 eV, it missed the refractive index measured below the gap by 3% on average, while Abbe numbers were about a quarter too high, and absorption near the edge was often only half the measured."}, "notes": ["But for a few atoms, the crystal's cell is nearly 2 copies of a smaller one. The smaller cell's bands and phonon branches are folded into this one's zone, so a gap may be direct, or a state or mode lie at Γ, only by that folding.", "The onsets share the error of HSE06's gap. In our tests on 150 semiconductors to which it gave 1 to 4 eV, HSE06 missed the measured gap by 0.3 eV on average, and was up to about 1 eV too narrow in ionic ones.", "Coordinates of k are in the reciprocal axes of the conventional cell."], "caution": "Some of these results are doubtful; see the notes after them.", "values": {"refractive_index_at_long_wavelengths": 2.96, "electronic_permittivity": 8.77, "refractive_index_at_589_nm": 3.19, "refractive_index_at_589_nm_by_polarisation": {"at 15° from b": 3.14, "at 19° from c": 3.18, "at 30° from a": 3.26}, "birefringence_at_long_wavelengths": 0.045, "birefringence_at_589_nm": 0.124, "abbe_number": null, "onset_of_direct_absorption_at_1_per_μm_eV": 1.88, "onset_above_band_gap_eV": 0.49, "onset_of_direct_absorption_at_10_per_μm_eV": 3.33, "direct_absorption_at_589_nm_per_μm": 4.2, "efficiency_of_an_ideal_solar_cell_0.5_μm_thick_by_direct_absorption_percent": 20.1}, "structure": {"cell": {"a": 7.219, "b": 7.221, "c": 10.951, "alpha": 103.19, "beta": 101, "gamma": 111.19}, "sites": [["Ca", "1a", -0.001, 0.001, 0.0027], ["Ca", "1a", 0.2029, 0.4708, 0.2692], ["Al", "1a", 0.5594, 0.1821, 0.6188], ["Al", "1a", 0.5858, 0.4742, 0.8871], ["Al", "1a", 0.6202, 0.7693, 0.153], ["Al", "1a", 0.9386, 0.5248, 0.5815], ["B", "1a", 0.1976, 0.6002, 0.7769], ["B", "1a", 0.1992, 0.2538, 0.4367], ["B", "1a", 0.1993, 0.0945, 0.2757], ["B", "1a", 0.2009, 0.7591, 0.9365], ["B", "1a", 0.2181, 0.1121, 0.5499], ["B", "1a", 0.218, 0.3615, 0.7995], ["B", "1a", 0.2229, 0.615, 0.0527], ["B", "1a", 0.2283, 0.8652, 0.3008], ["B", "1a", 0.2301, 0.3697, 0.9679], ["B", "1a", 0.2387, 0.8718, 0.4673], ["B", "1a", 0.3502, 0.61, 0.9299], ["B", "1a", 0.3564, 0.1122, 0.4258], ["B", "1a", 0.3665, 0.2794, 0.7102], ["B", "1a", 0.3683, 0.6792, 0.6808], ["B", "1a", 0.3722, 0.5211, 0.5263], ["B", "1a", 0.3755, 0.0217, 0.0265], ["B", "1a", 0.3771, 0.1821, 0.1865], ["B", "1a", 0.3782, 0.7884, 0.2145], ["B", "1a", 0.3997, 0.2849, 0.0525], ["B", "1a", 0.4057, 0.7887, 0.551], ["B", "1a", 0.5111, 0.5193, 0.6792], ["B", "1a", 0.5129, 0.0218, 0.1824], ["B", "1a", 0.5584, 0.19, 0.9691], ["B", "1a", 0.5612, 0.9415, 0.7215], ["B", "1a", 0.5627, 0.4445, 0.2221], ["B", "1a", 0.567, 0.6973, 0.4708], ["B", "1a", 0.5668, 0.1792, 0.8095], ["B", "1a", 0.5755, 0.6892, 0.314], ["B", "1a", 0.6158, 0.7812, 0.9607], ["B", "1a", 0.6266, 0.7729, 0.8007], ["B", "1a", 0.6286, 0.0248, 0.0509], ["B", "1a", 0.6279, 0.5267, 0.5514], ["B", "1a", 0.6322, 0.2879, 0.4614], ["B", "1a", 0.6335, 0.2752, 0.3023], ["B", "1a", 0.6774, 0.4439, 0.0928], ["B", "1a", 0.6875, 0.9495, 0.5919], ["B", "1a", 0.7915, 0.1799, 0.2203], ["B", "1a", 0.792, 0.6859, 0.7218], ["B", "1a", 0.8205, 0.6796, 0.0622], ["B", "1a", 0.8182, 0.4449, 0.2459], ["B", "1a", 0.8169, 0.2842, 0.0856], ["B", "1a", 0.8251, 0.1905, 0.5585], ["B", "1a", 0.8205, 0.9488, 0.7466], ["B", "1a", 0.8231, 0.7889, 0.5892], ["B", "1a", 0.8378, 0.3582, 0.8423], ["B", "1a", 0.8415, 0.8555, 0.3467], ["B", "1a", 0.9623, 0.6011, 0.8063], ["B", "1a", 0.9606, 0.0951, 0.305], ["B", "1a", 0.9711, 0.1025, 0.4724], ["B", "1a", 0.9724, 0.6033, 0.9723], ["B", "1a", 0.9722, 0.3529, 0.7235], ["B", "1a", 0.9762, 0.853, 0.2239], ["B", "1a", 0.9922, 0.2121, 0.8363], ["B", "1a", 0.9927, 0.3721, 0.9951], ["B", "1a", 0.9968, 0.7099, 0.3366], ["B", "1a", 1.0004, 0.864, 0.4958]], "relaxed_in": "r²SCAN", "starting_structure": "a guess, made by putting other elements into another crystal's structure, and relaxing or resizing it with learned potentials"}, "ground_state": {"method": "r²SCAN", "program": "dft", "energy_above_hull_meV_per_atom": 0, "magnetic_order": "none"}, "notes_on_the_results": {"notes": ["Every transition is moved up by 0.42 eV, which makes the least direct gap 1.54 eV, as in HSE06. The band gap in HSE06 is 1.39 eV, and without phonons nothing is absorbed between the two.", "The transition across r²SCAN's least direct gap, at the zone-boundary point k = (0, 0.5, −0.5), is weak: its Kane energy 2|p|²/m is 0.06 eV, as a mean over polarisations. The first transition at that point whose mean Kane energy is 1 eV or more lies 2.18 eV higher.", "Direct absorption that is under 1 per μm, but can still matter in a thick piece, begins at the least direct gap of 1.54 eV.", "Some polarisation reaches 1 per μm at 1.78 eV, and at 1.91 eV all of them do, a spread of 0.13 eV. The first polarisation lies at 40° from a and the last at 47° from c, 86° apart.", "Up to 9 eV, the mean ε₂, smoothed, has peaks of 1.1 at 2.2 eV and 14 at 7.0 eV.", "Light of 589 nm lies above the direct gap, so the index there is the real part of a complex one, which we haven't tested and which can change fast with the wavelength. The mean index rises by 0.0118 from 656 to 486 nm, for an Abbe number of 185.5, which doesn't count, since the crystal absorbs at or near those wavelengths.", "Sunlight (AM1.5G) offers 33.2 mA/cm² above the band gap of 1.39 eV, of which a film 500 nm thick on a mirror, with no reflection at its front, absorbs 20.1 by direct transitions. With only the radiative loss of a perfect absorber with that gap, a film's efficiency would be 20.1%.", "The remaining notes are on the crystal's structure and ground state.", "At its size, the gap in r²SCAN is typically 20 to 40% too narrow, by our tests, and can be under half the real one."]}, "run_times": {"this_property": ["HSE06 single point with band energies (62 atoms, 36 k-points, bands at 6 k-points): 74 s on 32 vCPUs (AMD EPYC).", "r²SCAN single point with independent-particle optics, 2 runs (62 atoms, 48 k-points): 37 s (1 k-point for the optics, 82 empty bands) and 19 min (143 empty bands) on 16 vCPUs (AMD EPYC).", "Together these used 5.8 vCPU-hours."]}}